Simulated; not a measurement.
{"formula": "ScZnGa2", "space_group": "P4/mmm", "property": "electric field gradients and quadrupole couplings", "method": {"name": "r²SCAN", "program": "dft", "known_error": "In our tests on 74 crystals, 83 quadrupole couplings of various elements lay typically 10% from the measured ones, and within 25% four times in five, though small ones can be far off."}, "notes": ["The gradients are for atoms at rest. Vzz is the tensor's principal value of largest size. A coupling is the size of eQVzz/h, for the isotope's tabulated quadrupole moment Q (Stone, IAEA, INDC(NDS)-0833, 2021)."], "caution": "Some of these results are doubtful; see the notes after them.", "values": {"sites": {"Sc": {"Vzz_1e21_V_per_m2": -0.02}, "Zn": {"Vzz_1e21_V_per_m2": 2.48, "asymmetry": 0.0, "isotope": "67Zn", "quadrupole_coupling_size_MHz": 7.31, "highest_NQR_line_MHz": 2.19}, "Ga": {"Vzz_1e21_V_per_m2": 6.84, "asymmetry": 0.28, "Vzz_axis": "at right angles to c", "isotope": "69Ga", "quadrupole_coupling_size_MHz": 28.3, "highest_NQR_line_MHz": 14.3}}}, "structure": {"cell": {"a": 4.061, "c": 4.001}, "sites": [["Sc", "1a", 0, 0, 0], ["Zn", "1c", 0.5, 0.5, 0], ["Ga", "2e", 0, 0.5, 0.5]], "relaxed_in": "r²SCAN", "starting_structure": "a calculated one, made by putting other elements into a structure from the Materials Project or the Crystallography Open Database and relaxing it with the learned potential PET-OMat"}, "ground_state": {"method": "r²SCAN", "program": "dft", "energy_above_hull_meV_per_atom": 0, "magnetic_order": "none"}, "notes_on_the_results": {"notes": ["By Löwdin's projections, Ga's p orbital along the axis of Vzz holds 0.73 electrons, and the two across it 0.90 each on average. These counts move charge from anions to cations, so they compare only between sites with like neighbours, and to about 0.03 electron. In our tests an imbalance of under 0.2 electron followed the gradient poorly.", "At Sc and Zn, a coarser mesh of k-points may change the gradient by up to a quarter, or by 0.04 × 10²¹ V/m² where it is small.", "At Sc the asymmetry comes out as 0.00, and 45Sc's coupling and highest NQR line as 0.131 and 0.028 MHz. Only Vzz is given as a value, and it shows only that the gradient is near zero, since in a metal so small a one may be mostly the k-mesh's noise."]}, "run_times": {"this_property": ["r²SCAN single point with electric field gradients (4 atoms, 14,896 k-points): 15 s on 16 vCPUs (AMD EPYC).", "r²SCAN single point with electric field gradients (4 atoms, 5,600 k-points): 21 s on 4 vCPUs (AMD EPYC).", "r²SCAN single point (4 atoms, 3,168 k-points): 15 s on 4 vCPUs (AMD EPYC).", "Together these used 6.4 vCPU-minutes."]}}